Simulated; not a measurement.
{"formula": "NaTa3N5", "space_group": "Cmcm", "property": "Seebeck coefficient against doping and temperature", "of": {"carriers": "holes"}, "method": {"name": "Boltzmann equation at a constant relaxation time, on r²SCAN's bands with spin–orbit coupling", "program": "The DFT code and BoltzTraP2 26.3.1", "known_error": "In our tests on six undoped semimetals at 300 K, it had the wrong sign in four, and missed the measured coefficients by 9 to 177 μV/K. In later tests with the DFT code on ScAs and WSi₂, whose bands overlap by over 1 eV, it had the right signs, and missed their small coefficients by up to 7 μV/K. Our only test on a doped crystal whose bands overlap by over 0.1 eV in r²SCAN was Cu₃SbSe₄, which is really a semiconductor, and there it missed measured coefficients by up to 340 μV/K. Our checks add no k-points between the lines that a note describes, so a value can occasionally be off by several times what they show, above all where many bands cross near an edge, as in a supercell."}, "notes": ["Each mass is that of one parabolic band with as many holes and the same conductivity or Seebeck coefficient. Those are of the holes alone, and count the undoped crystal's own among them.", "The values without an axis are for grains of all orientations side by side.", "While one sign of carrier conducts, the coefficient depends on how the relaxation time changes with energy, and not on its length. The second set of values has scattering in proportion to the density of states, which in doped crystals missed measurements by more, nearly always falling short, and sometimes had the wrong sign. Among undoped semimetals it had the measured sign in CoSi, NbP, NbAs, TaAs and ScAs, but on r²SCAN's bands not in Fe₂VAl.", "Doping only moves the Fermi level in the static crystal's bands, which is crude at 10²¹ per cm³. Phonon drag and polarons are left out, and whether the crystal can be so doped or so heated isn't calculated."], "caution": "Some of these results are doubtful; see the notes after them.", "values": {"net_doping_per_cm3": [1e+18, 1e+19, 1e+20, 1e+21], "seebeck_coefficient_microvolt_per_K": {"300 K": [6, 6, 5, 2], "600 K": [9, 9, 8, 2], "900 K": [9, 9, 8, 1]}, "seebeck_coefficient_with_scattering_by_density_of_states_microvolt_per_K": {"300 K": [9, 9, 9, 5], "600 K": [17, 17, 17, 14], "900 K": [25, 25, 24, 21]}, "seebeck_coefficient_by_axis_microvolt_per_K": {"a": {"300 K": [15, 15, 15, 10], "600 K": [27, 27, 27, 19], "900 K": [32, 32, 31, 22]}, "b": {"300 K": [-2, -2, -3, -4], "600 K": [-3, -3, -4, -7], "900 K": [-5, -5, -5, -9]}, "c": {"300 K": [3, 3, 2, -3], "600 K": [0, 0, -1, -10], "900 K": [-6, -6, -7, -18]}}, "conductivity_over_relaxation_time_1e18_per_ohm_m_s": {"300 K": [120, 120, 120, 120], "600 K": [120, 120, 120, 120], "900 K": [110, 110, 110, 110]}, "conductivity_over_relaxation_time_by_axis_1e18_per_ohm_m_s": {"a": {"300 K": [130, 130, 130, 140], "600 K": [130, 130, 130, 140], "900 K": [120, 120, 130, 130]}, "b": {"300 K": [110, 110, 110, 110], "600 K": [110, 110, 110, 110], "900 K": [110, 110, 110, 110]}, "c": {"300 K": [110, 110, 110, 110], "600 K": [110, 110, 110, 110], "900 K": [100, 100, 100, 98]}}, "undoped_seebeck_coefficient_microvolt_per_K": {"300 K": 6, "600 K": 9, "900 K": 9}, "undoped_seebeck_coefficient_with_scattering_by_density_of_states_microvolt_per_K": {"300 K": 9, "600 K": 17, "900 K": 25}, "undoped_seebeck_coefficient_by_axis_microvolt_per_K": {"a": {"300 K": 15, "600 K": 27, "900 K": 32}, "b": {"300 K": -2, "600 K": -3, "900 K": -5}, "c": {"300 K": 3, "600 K": 0, "900 K": -6}}, "undoped_conductivity_over_relaxation_time_1e18_per_ohm_m_s": {"300 K": 120, "600 K": 120, "900 K": 110}, "undoped_conductivity_over_relaxation_time_by_axis_1e18_per_ohm_m_s": {"a": {"300 K": 130, "600 K": 130, "900 K": 120}, "b": {"300 K": 110, "600 K": 110, "900 K": 110}, "c": {"300 K": 110, "600 K": 110, "900 K": 100}}, "undoped_carriers_of_each_sign_per_cm3": {"300 K": 2.6e+21, "600 K": 2.8e+21, "900 K": 2.9e+21}, "fermi_level_below_the_valence_band_top_eV": {"300 K": [0.4, 0.4, 0.4, 0.44], "600 K": [0.4, 0.4, 0.4, 0.44], "900 K": [0.4, 0.4, 0.41, 0.45]}, "conductivity_mass_in_electron_masses": {"300 K": [1.0, 1.0, 1.0, 1.2], "600 K": [1.1, 1.1, 1.1, 1.3], "900 K": [1.3, 1.3, 1.3, 1.5]}, "seebeck_mass_in_electron_masses": {"300 K": [1.0, 0.99, 0.95, 0.51], "600 K": [0.86, 0.86, 0.83, 0.5], "900 K": [0.73, 0.72, 0.7, 0.42]}, "highest_power_factor_over_relaxation_time_1e10_W_per_m_K2_s": {"300 K": 0.4, "600 K": 0.94, "900 K": 0.82}, "doping_at_that_power_factor_per_cm3": {"300 K": 1e+17, "600 K": 1e+17, "900 K": 1e+17}, "seebeck_coefficient_at_that_power_factor_microvolt_per_K": {"300 K": 6, "600 K": 9, "900 K": 9}, "overlap_of_these_bands_eV": 1.22}, "structure": {"cell": {"a": 4.003, "b": 10.2, "c": 10.366}, "sites": [["Na", "4c", 0, 0.0061, 0.25], ["Ta", "4c", 0, 0.2983, 0.25], ["Ta", "8f", 0, 0.3597, 0.547], ["N", "4c", 0, 0.7525, 0.25], ["N", "8f", 0, 0.1805, 0.0792], ["N", "8f", 0, 0.455, 0.1211]], "relaxed_in": "r²SCAN", "starting_structure": "a measured one from the Crystallography Open Database"}, "ground_state": {"method": "r²SCAN", "program": "dft", "energy_above_hull_meV_per_atom": 42, "magnetic_order": "none"}, "notes_on_the_results": {"notes": ["The undoped crystal's own electrons and holes change the coefficient by 10 μV/K or more up to 10²¹ per cm³ at 300 K, up to 10²¹ at 600 K and up to 10²¹ at 900 K, and the second set's often at heavier doping and lower temperature too. Those values hang on the overlap, and on giving electrons and holes the same relaxation time. r²SCAN can close a real gap. HSE06 gives these bands no gap.", "The bands have an overlap of 1.22 eV, against an overlap of 1.20 eV without spin–orbit coupling. A narrow gap or an overlap can change much with the method, and these results with it.", "Within 0.3 eV of their top, the valence bands have maxima at a point near k = (0.18, 0.01, 0.5) (2 valleys) and at a point near k = (0.4, 1, 0.5) (2 valleys, 0.07 eV lower). Here k is in the reciprocal axes of the conventional cell. Valleys with a barrier of under 15 meV between them count as one. Where two bands cross, the interpolation can make the crossing look like a valley.", "The sums count the calculated bands' states within 1.2 eV of the band edges, with BoltzTraP2's limit on the Fermi function's argument (fd._FD_XMAX) set to 60. For the second set, our script finds the mean squared velocity at each energy in bins of 0.005 meV, on up to eight randomly shifted k-meshes.", "BoltzTraP2 interpolated the bands from 3,044 k-points that symmetry leaves distinct, and misses further points in and around the overlap by about 2 meV. The crystal's lattice planes lie up to 10.4 Å apart, so each k-point near a band edge was put on a line of 12 across the zone, at right angles to those planes. As a check, the sums were repeated with lines of half as many, and with a Fourier series that is smoother from one line to the next, and on a coarser mesh of the interpolated bands, each time with other random shifts. That changes the given tables of Seebeck coefficients and conductivities by 1% or less, with a coefficient's size taken as at least 86 μV/K and at most 500.", "If the real crystal has a gap, even HSE06 may leave it too narrow or closed, since the structure was relaxed without one, which can move the bonds that set it.", "The undoped values hang on the overlap, and the coefficient above all on the assumption that electrons and holes have the same relaxation time.", "The highest power factor is sought among the dopings of 10¹⁷ to 10²¹ per cm³ that give the coefficient the carriers' own sign, and leave the Fermi level within 0.5 eV of the overlap. At 300, 600 and 900 K it is still rising at one of those limits. At 300, 600 and 900 K its coefficient is under 100 μV/K in size, so the carriers' own conduction of heat would leave a poor thermoelectric."]}, "run_times": {"this_property": ["r²SCAN+SOC single point with band energies, 6 runs (18 atoms, 240 k-points): from 28 s (bands at 40 k-points) to 74 s (bands at 226 k-points) on 16 vCPUs (AMD EPYC), summing to 4.8 min.", "r²SCAN+SOC single point with band energies, 10 runs (18 atoms, 240 k-points): from 67 s to 3.5 min (both of those: bands at 229 k-points) on 16 vCPUs (Intel Xeon), summing to 24 min.", "BoltzTraP2, band interpolation and Boltzmann transport, 4 runs (18 atoms, 9 bands): from 64 s to 2.6 min (both of those: 3,044 irreducible k-points) on 4 vCPUs (AMD EPYC), summing to 7.3 min.", "BoltzTraP2, band interpolation and search for valleys (18 atoms, 9 bands, 759 irreducible k-points): 17 s on 4 vCPUs (AMD EPYC).", "Together these used 8.3 vCPU-hours."]}}